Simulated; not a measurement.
{"formula": "CaU2Si2O10(OH)2·5H2O", "space_group": "P2_1", "property": "band gap", "method": {"name": "HSE06, without phonons or spin–orbit coupling, but for the values that name the coupling", "program": "dft", "known_error": ""}, "notes": ["The change that spin–orbit coupling makes to the gap is from HSE06 made self-consistent with it.", "HSE06's band edges weren't searched for again with the coupling, so its gap with that may really be narrower.", "Coordinates of k are in the reciprocal axes of the conventional cell."], "caution": "The crystal's structure or ground state is in some doubt; see the notes after the results.", "values": {"band_gap_eV": 3.97, "gap_type": "indirect", "valence_top_at": "zone-boundary point k = (0.5, 0, 0)", "conduction_bottom_at": "Γ", "least_direct_gap_eV": 4.0, "least_direct_gap_at": "zone-boundary point k = (0.5, 0, 0)", "band_gap_with_spin_orbit_eV": 3.74, "gap_type_with_spin_orbit": "indirect, but nearly direct", "least_direct_gap_with_spin_orbit_eV": 3.75}, "structure": {"cell": {"a": 6.676, "b": 7.012, "c": 15.833, "beta": 97.88}, "sites": [["Ca", "2a", 0.2319, 0.0024, 0.2322], ["U", "2a", 0.3637, 0.1107, 0.9937], ["U", "2a", 0.3655, 0.0444, 0.4952], ["H", "2a", 0.03, 0.674, 0.3404], ["H", "2a", 0.0322, 0.4772, 0.6279], ["H", "2a", 0.0761, 0.6656, 0.1218], ["H", "2a", 0.1485, 0.6739, 0.8231], ["H", "2a", 0.1843, 0.4194, 0.7095], ["H", "2a", 0.1765, 0.8889, 0.71], ["H", "2a", 0.2147, 0.5722, 0.1972], ["H", "2a", 0.2647, 0.4039, 0.3061], ["H", "2a", 0.2837, 0.9401, 0.7999], ["H", "2a", 0.4198, 0.2628, 0.7932], ["H", "2a", 0.4332, 0.2432, 0.6959], ["H", "2a", 0.4583, 0.3511, 0.2652], ["Si", "2a", 0.1578, 0.5459, 0.4674], ["Si", "2a", 0.1582, 0.6098, 0.9628], ["O", "2a", 0.026, 0.0374, 0.477], ["O", "2a", 0.0276, 0.1134, 0.9826], ["O", "2a", 0.0407, 0.4279, 0.6869], ["O", "2a", 0.0672, 0.6035, 0.8603], ["O", "2a", 0.0769, 0.5502, 0.3639], ["O", "2a", 0.1516, 0.6928, 0.1782], ["O", "2a", 0.2642, 0.8363, 0.7583], ["O", "2a", 0.3105, 0.3464, 0.256], ["O", "2a", 0.3124, 0.3662, 0.482], ["O", "2a", 0.3147, 0.4351, 0.9901], ["O", "2a", 0.3146, 0.7197, 0.4956], ["O", "2a", 0.3147, 0.7879, 0.9805], ["O", "2a", 0.357, 0.026, 0.3799], ["O", "2a", 0.357, 0.1209, 0.8777], ["O", "2a", 0.375, 0.0936, 0.1091], ["O", "2a", 0.3807, 0.0656, 0.6103], ["O", "2a", 0.4424, 0.3356, 0.7426]], "relaxed_in": "r²SCAN", "starting_structure": "a calculated one from the Materials Project"}, "ground_state": {"method": "r²SCAN", "program": "dft", "energy_above_hull_meV_per_atom": 0, "band_gap_eV": 2.37, "band_gap_with_spin_orbit_eV": 2.06, "magnetic_order": "none"}, "notes_on_the_results": {"notes": ["A uranyl group also absorbs light from about 2.5 eV (Skrodzki et al., 2018, Sci. Rep. 8, 11629), by an excitation within the group, which a band gap leaves out.", "The remaining notes are on the crystal's structure and ground state.", "The ground state's band edges weren't searched for again with spin–orbit coupling, so its gap with that may be too wide."]}, "run_times": {"this_property": ["HSE06 single point with band energies (68 atoms, 18 k-points, bands at 6 k-points): 9.7 min on 32 vCPUs (AMD EPYC).", "HSE06 single point with band energies (68 atoms, 9 k-points, bands at 1 k-point): 5.0 min on 16 vCPUs (AMD EPYC).", "HSE06+SOC single point with band energies (68 atoms, 9 k-points, bands at 1 k-point): 22 min on 32 vCPUs (Intel Xeon).", "Together these used 18 vCPU-hours."]}}